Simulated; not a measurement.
{"formula": "La2CuAu", "space_group": "P2_1/m", "property": "Mössbauer parameters", "of": {"nucleus": "197Au"}, "method": {"name": "r²SCAN", "program": "dft", "known_error": "Those of linear gold(I) were 11 to 38% too small, and those of square-planar gold(III) up to 1.9 mm/s off, most of all where the measured one is near zero."}, "notes": ["Spin–orbit coupling is left out, which can move the gradients at and beside Au. In our tests it moved some heavy elements' by next to nothing, and Bi's in Bi₂Se₃ by over half.", "The line was fitted to shifts from −1.47 to +2.45 mm/s, so one outside that range may be further off."], "structure": {"cell": {"a": 6.039, "b": 4.703, "c": 7.924, "beta": 109.48}, "sites": [["La", "2e", 0.2236, 0.25, 0.4332], ["La", "2e", 0.2337, 0.25, 0.9317], ["Cu", "2e", 0.6463, 0.25, 0.2896], ["Au", "2e", 0.6601, 0.25, 0.7872]], "relaxed_in": "r²SCAN", "starting_structure": "a calculated one from the Alexandria database"}, "values": {"sites": {"Au": {"isomer_shift_mm_per_s": null, "quadrupole_splitting_mm_per_s": 2.33, "Vzz_1e21_V_per_m2": 21.9, "asymmetry": 0.01, "Vzz_axis": "along c"}}}, "ground_state": {"method": "r²SCAN", "program": "dft", "energy_above_hull_meV_per_atom": 18, "magnetic_order": "none"}, "notes_on_the_results": {"notes": ["The parameters are for atoms at rest. Velocities are for the γ ray of 77.3 keV. The splitting has the sign of eQVzz, for the ground level's tabulated quadrupole moment Q of +547 mb (Stone, IAEA, INDC(NDS)-0833, 2021).", "At Au the isomer shift comes out as +7.13 mm/s.", "By Löwdin's projections in the DFT code, Au's d orbitals hold 9.54 electrons, and dxy + dx²−y² − (dxz + dyz)/2 − dz² is −0.01, with z along the axis of Vzz. These counts move charge from anions to cations, so they compare only between sites with like neighbours, and to about 0.03 electron. A positive imbalance makes Vzz more positive, but uneven p orbitals, which aren't counted, often outweigh it.", "The isomer shift is against a source in Pt, from the density at the nucleus by a straight line that is fitted to the measured shifts of 12 sites. It misses those by nearly a fifth of their range, so the shift isn't given as a value.", "The remaining notes are on the crystal's structure and ground state.", "Another structure of this formula, one from OQMD in space group Pmn2_1, lies 6 meV per atom below the crystal."]}, "run_times": {"this_property": ["r²SCAN single point with electric field gradients (8 atoms, 1,920 k-points): 93 s on 16 vCPUs (Intel Xeon).", "r²SCAN single point with electric field gradients on a coarser k-mesh as a check (8 atoms, 864 k-points): 69 s on 4 vCPUs (Intel Xeon).", "r²SCAN single point (8 atoms, 420 k-points): 16 s on 16 vCPUs (AMD EPYC).", "Together these used 34 vCPU-minutes."]}}